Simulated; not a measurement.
{"formula": "HfRhZn3", "space_group": "P2_1/m", "property": "orbital make-up of the electronic states", "method": {"name": "r²SCAN, with Löwdin's projections of the states", "program": "our DFT code", "known_error": "In our tests on 61 crystals, our DFT code and VASP agreed within 0.05 eV on a centre and 1 point on a share nine times in ten, but another choice of orbitals often changes a share by 10 to 60% of itself, and typically moves a centre by 0.1 eV, or by 0.3 for an early metal's d and 0.7 for a metal's p."}, "notes": ["Our DFT code projects the states on free atoms' orbitals, made orthogonal by Löwdin's method, and our own script averages over energy, so counts and shares are approximate.", "A shell's centre is the mean energy of the middle 80% of its filled states, over all its element's atoms, and its marks are the means around their 10% and 90% points. Its count includes its share of the bonds, so a formally empty shell has one too.", "In our tests against measurement (in arXiv:1505.05245 and arXiv:2007.11150), r²SCAN put the d states of Zn and Cd 1.6 to 3.2 eV too high.", "Energies are from the Fermi level, and states are counted down to −12 eV, or −17 for Hf 5d and Zn 3d. A shell may have gaps between its marks, so its centre is a mean and needn't be a level. Weight in a distant band can pull a mark far out, and the centre too.", "Densities of states are of both spins, and are converged to about 5%, except beside narrow peaks and in dips. Those at the Fermi level are averaged over about 0.1 eV, so beside a steep edge they take in its tail.", "The rest of the states lies in shells that aren't named, such as most elements' outer s, or in no orbital, as between the atoms. Most metals' empty p shells aren't projected on, so their neighbours' counts and shares take in part of that weight.", "These states are calculated without spin–orbit coupling, which would split Hf 5d."], "structure": {"cell": {"a": 5.162, "b": 5.066, "c": 5.885, "beta": 91.76}, "sites": [["Hf", "2e", 0.1399, 0.25, 0.1889], ["Rh", "2e", 0.9142, 0.25, 0.6332], ["Zn", "2e", 0.6289, 0.25, 0.9656], ["Zn", "4f", 0.3493, 0.0068, 0.6679]], "relaxed_in": "r²SCAN", "starting_structure": "a calculated one from the Alexandria database"}, "values": {"filled_shells": {"Hf 5d": {"electrons_per_atom": 3.3, "centre_eV": -2.55, "lower_mark_eV": -6.4, "upper_mark_eV": -0.5}, "Rh 4d": {"electrons_per_atom": 8.6, "centre_eV": -2.74, "lower_mark_eV": -4.7, "upper_mark_eV": -1.4}, "Zn 3d": {"electrons_per_atom": 9.9, "centre_eV": -7.73, "lower_mark_eV": -8.3, "upper_mark_eV": -7.1}}, "states_at_the_fermi_level_per_eV_per_atom": 0.24, "mean_states_per_eV_per_atom_in_ranges_from_the_fermi_level": {"−1.5 to 0 eV": 0.44, "−0.3 to 0 eV": 0.25, "0 to 0.3 eV": 0.27, "0 to 1.5 eV": 0.5}, "shares_at_the_fermi_level_percent": {"Hf 5d": 44, "Rh 4d": 18, "Zn 3d": 2, "the rest": 36}, "states_at_the_fermi_level_per_eV_per_atom_of_its_element": {"Hf 5d": 0.52, "Rh 4d": 0.22, "Zn 3d": 0.008}}, "ground_state": {"method": "r²SCAN", "program": "our DFT code", "energy_above_hull_meV_per_atom": 70, "magnetic_order": "none"}, "notes_on_the_results": {"notes": ["Within 1.5 eV of the Fermi level the density of states, per eV and atom and averaged over about 0.1 eV, is highest (0.81) at +1.30 eV. Within 1.5 eV of the Fermi level it is lowest (0.22) at −0.05 eV."]}, "run_times": {"this_property": ["Our DFT code, r²SCAN single point with density of states (10 atoms, 294 k-points, 1,859-point k-mesh for the density of states): 54 s on 16 vCPUs (Intel Xeon)."]}}